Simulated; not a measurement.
{"series": "Wet etching by H₂O₂, as an oxidant, with 3 further water molecules: Si–GeH₃, with F or GeH₃ on the centre", "what_changes": "the number of GeH₃ groups on the centre", "about": "These values are gathered from the members' own records, and the series may have further members that aren't given here. A pair of members is compared in the methods that have both. The methods disagree on it if two put it in opposite orders, each by more than any stated margin, and it's otherwise too close to tell if one is within that margin. Signs are counted likewise. A percentage is null where the mean size is within the margin. Agreement between methods doesn't show that they're right.", "quantities": [{"quantity": "the free-energy barrier at 25 °C, in kJ/mol, as the largest rise from the separate reactants, their complex or an intermediate", "methods_and_checks": ["Each cluster is a free molecule, whose name gives the bond that breaks after a dash, or as atoms 1 and 2 of its SMILES, and one step's rate isn't a film's etch rate. The functionals' values are def2-TZVPD single points by PySCF 2.15.1, in SMD water unless another continuum is named, on B3LYP-D4's structures, which a learned potential proposed, and with B3LYP-D4's vibrations. Any CCSD(T) is Psi4 1.11's DLPNO, with MP2's correction to the basis limit and ωB97M-V's solvation. The separate reactants are the cluster alone, and the etchant with its waters, each at 1 mol/L but for water, which is pure. Every method's barrier is along the path whose top is the lowest found by ωB97M-V, though it may start from a minimum beside that path, and every method's highest free energy is on that same path, which needn't be the lowest by the other methods. These calculations missed their check against measurements. ωB97M-V's barriers are 13 kJ/mol (17%) off on average for molecules in water, and order 49 of 53 clearly different pairs rightly, but its differences are about as far off as the measured ones are large. Against films' etch rates it's 27 kJ/mol (30%) off for Si, Ge and their compounds, and 44 (54%) too low for metals' oxides. It orders only 24 of 35 clear pairs of films rightly, and wrongly makes nitride faster than silica in dilute HF, and Ge slower than Si in H₂O₂.", "In our oxidations by peroxides, ωB97M-V is on average 14 kJ/mol (about 12% of the barrier) above CCSD(T) at 100 highest saddles whose O–O is over 1.7 Å, by up to 49, but on average level with it at 292 shorter ones. So a barrier with a long O–O is probably too high, and its choice between two mechanisms with unlike O–O lengths is unreliable.", "The products' complex is the lowest oxidised form that was found, which may lie further steps beyond the last saddle."], "members": [{"member": "SiF₃–GeH₃", "note": "Oxidation in several steps.", "ωB97M-V": 62.1, "PBE0-D3(BJ)": 46.5, "r²SCAN-D4": 25.2, "LC-ωPBE-D3(BJ)": 78.3, "ωB97M-V in C-PCM": 68.3}, {"member": "Si(GeH₃)F₂–GeH₃", "note": "Oxidation in several steps.", "ωB97M-V": 76.2, "PBE0-D3(BJ)": 59.1, "r²SCAN-D4": 27.6, "LC-ωPBE-D3(BJ)": 92.7, "ωB97M-V in C-PCM": 85.8}, {"member": "Si(GeH₃)₂F–GeH₃", "note": "Oxidation in several steps.", "ωB97M-V": 89.3, "PBE0-D3(BJ)": 84.2, "r²SCAN-D4": 54.6, "LC-ωPBE-D3(BJ)": 108.3, "ωB97M-V in C-PCM": 84.5}, {"member": "Si(GeH₃)₃–GeH₃", "note": "Oxidation in several steps.", "ωB97M-V": 135.3, "PBE0-D3(BJ)": 128.7, "r²SCAN-D4": 101.3, "LC-ωPBE-D3(BJ)": 156.5, "ωB97M-V in C-PCM": 139.1}], "agreement": {"margin": 4.0, "all methods": {"on_each_member's_sign": {"agree": 4, "disagree": 0}, "on_each_pair's_order": {"agree": 4, "disagree": 0, "too_close_to_tell": 2}}, "PBE0-D3(BJ) against ωB97M-V": {"on_each_member's_sign": {"agree": 4, "disagree": 0}, "on_each_pair's_order": {"agree": 6, "disagree": 0}, "mean_difference": -11.1, "mean_absolute_difference_as_percent_of_the_mean_size": 12.2, "mean_absolute_difference_in_changes_between_members_as_percent_of_their_mean_size": 19.3}, "r²SCAN-D4 against ωB97M-V": {"on_each_member's_sign": {"agree": 4, "disagree": 0}, "on_each_pair's_order": {"agree": 5, "disagree": 0, "too_close_to_tell": 1}, "mean_difference": -38.6, "mean_absolute_difference_as_percent_of_the_mean_size": 42.5, "mean_absolute_difference_in_changes_between_members_as_percent_of_their_mean_size": 19.8}, "LC-ωPBE-D3(BJ) against ωB97M-V": {"on_each_member's_sign": {"agree": 4, "disagree": 0}, "on_each_pair's_order": {"agree": 6, "disagree": 0}, "mean_difference": 18.2, "mean_absolute_difference_as_percent_of_the_mean_size": 20.1, "mean_absolute_difference_in_changes_between_members_as_percent_of_their_mean_size": 7.5}, "ωB97M-V in C-PCM against ωB97M-V": {"on_each_member's_sign": {"agree": 4, "disagree": 0}, "on_each_pair's_order": {"agree": 5, "disagree": 0, "too_close_to_tell": 1}, "mean_difference": 3.7, "mean_absolute_difference_as_percent_of_the_mean_size": 6.7, "mean_absolute_difference_in_changes_between_members_as_percent_of_their_mean_size": 19.6}}}, {"quantity": "the path's highest free energy above the separate reactants at 25 °C, in kJ/mol", "methods_and_checks": ["Each cluster is a free molecule, whose name gives the bond that breaks after a dash, or as atoms 1 and 2 of its SMILES, and one step's rate isn't a film's etch rate. The functionals' values are def2-TZVPD single points by PySCF 2.15.1, in SMD water unless another continuum is named, on B3LYP-D4's structures, which a learned potential proposed, and with B3LYP-D4's vibrations. Any CCSD(T) is Psi4 1.11's DLPNO, with MP2's correction to the basis limit and ωB97M-V's solvation. The separate reactants are the cluster alone, and the etchant with its waters, each at 1 mol/L but for water, which is pure. Every method's barrier is along the path whose top is the lowest found by ωB97M-V, though it may start from a minimum beside that path, and every method's highest free energy is on that same path, which needn't be the lowest by the other methods. These calculations missed their check against measurements. ωB97M-V's barriers are 13 kJ/mol (17%) off on average for molecules in water, and order 49 of 53 clearly different pairs rightly, but its differences are about as far off as the measured ones are large. Against films' etch rates it's 27 kJ/mol (30%) off for Si, Ge and their compounds, and 44 (54%) too low for metals' oxides. It orders only 24 of 35 clear pairs of films rightly, and wrongly makes nitride faster than silica in dilute HF, and Ge slower than Si in H₂O₂.", "In our oxidations by peroxides, ωB97M-V is on average 14 kJ/mol (about 12% of the barrier) above CCSD(T) at 100 highest saddles whose O–O is over 1.7 Å, by up to 49, but on average level with it at 292 shorter ones. So a barrier with a long O–O is probably too high, and its choice between two mechanisms with unlike O–O lengths is unreliable.", "The products' complex is the lowest oxidised form that was found, which may lie further steps beyond the last saddle."], "members": [{"member": "SiF₃–GeH₃", "ωB97M-V": 62.1, "PBE0-D3(BJ)": 46.5, "r²SCAN-D4": 25.2, "LC-ωPBE-D3(BJ)": 78.3, "ωB97M-V in C-PCM": 68.3}, {"member": "Si(GeH₃)F₂–GeH₃", "ωB97M-V": 76.2, "PBE0-D3(BJ)": 59.1, "r²SCAN-D4": 27.6, "LC-ωPBE-D3(BJ)": 92.7, "ωB97M-V in C-PCM": 85.8}, {"member": "Si(GeH₃)₂F–GeH₃", "ωB97M-V": 89.3, "PBE0-D3(BJ)": 84.2, "r²SCAN-D4": 54.6, "LC-ωPBE-D3(BJ)": 108.3, "ωB97M-V in C-PCM": 84.5}, {"member": "Si(GeH₃)₃–GeH₃", "ωB97M-V": 135.3, "PBE0-D3(BJ)": 128.7, "r²SCAN-D4": 101.3, "LC-ωPBE-D3(BJ)": 156.5, "ωB97M-V in C-PCM": 139.1}], "agreement": {"margin": 4.0, "all methods": {"on_each_member's_sign": {"agree": 4, "disagree": 0}, "on_each_pair's_order": {"agree": 4, "disagree": 0, "too_close_to_tell": 2}}, "PBE0-D3(BJ) against ωB97M-V": {"on_each_member's_sign": {"agree": 4, "disagree": 0}, "on_each_pair's_order": {"agree": 6, "disagree": 0}, "mean_difference": -11.1, "mean_absolute_difference_as_percent_of_the_mean_size": 12.2, "mean_absolute_difference_in_changes_between_members_as_percent_of_their_mean_size": 19.3}, "r²SCAN-D4 against ωB97M-V": {"on_each_member's_sign": {"agree": 4, "disagree": 0}, "on_each_pair's_order": {"agree": 5, "disagree": 0, "too_close_to_tell": 1}, "mean_difference": -38.6, "mean_absolute_difference_as_percent_of_the_mean_size": 42.5, "mean_absolute_difference_in_changes_between_members_as_percent_of_their_mean_size": 19.8}, "LC-ωPBE-D3(BJ) against ωB97M-V": {"on_each_member's_sign": {"agree": 4, "disagree": 0}, "on_each_pair's_order": {"agree": 6, "disagree": 0}, "mean_difference": 18.2, "mean_absolute_difference_as_percent_of_the_mean_size": 20.1, "mean_absolute_difference_in_changes_between_members_as_percent_of_their_mean_size": 7.5}, "ωB97M-V in C-PCM against ωB97M-V": {"on_each_member's_sign": {"agree": 4, "disagree": 0}, "on_each_pair's_order": {"agree": 5, "disagree": 0, "too_close_to_tell": 1}, "mean_difference": 3.7, "mean_absolute_difference_as_percent_of_the_mean_size": 6.7, "mean_absolute_difference_in_changes_between_members_as_percent_of_their_mean_size": 19.6}}}, {"quantity": "the free energy of the whole reaction with the neutral reagent, between separate molecules with no explicit water at 25 °C, in kJ/mol", "methods_and_checks": ["Each cluster is a free molecule, whose name gives the bond that breaks after a dash, or as atoms 1 and 2 of its SMILES, and one step's rate isn't a film's etch rate. The functionals' values are def2-TZVPD single points by PySCF 2.15.1, in SMD water unless another continuum is named, on B3LYP-D4's structures, which a learned potential proposed, and with B3LYP-D4's vibrations. Any CCSD(T) is Psi4 1.11's DLPNO, with MP2's correction to the basis limit and ωB97M-V's solvation. The separate reactants are the cluster alone, and the etchant with its waters, each at 1 mol/L but for water, which is pure.", "Against eight measured equilibria, ωB97M-V's net reactions are 28 kJ/mol (109%) too favourable for the four in which HF replaces a borate's OH, and 6 (47%) off on average for the rest."], "members": [{"member": "SiF₃–GeH₃", "ωB97M-V": -467.9, "PBE0-D3(BJ)": -449.4, "r²SCAN-D4": -462.0, "LC-ωPBE-D3(BJ)": -461.7, "CCSD(T)": -478.6, "ωB97M-V in C-PCM": -467.4}, {"member": "Si(GeH₃)F₂–GeH₃", "ωB97M-V": -476.2, "PBE0-D3(BJ)": -454.5, "r²SCAN-D4": -466.4, "LC-ωPBE-D3(BJ)": -469.8, "CCSD(T)": -483.1, "ωB97M-V in C-PCM": -474.6}, {"member": "Si(GeH₃)₂F–GeH₃", "ωB97M-V": -448.8, "PBE0-D3(BJ)": -426.3, "r²SCAN-D4": -438.0, "LC-ωPBE-D3(BJ)": -442.1, "CCSD(T)": -454.6, "ωB97M-V in C-PCM": -446.6}, {"member": "Si(GeH₃)₃–GeH₃", "ωB97M-V": -399.2, "PBE0-D3(BJ)": -377.5, "r²SCAN-D4": -389.2, "LC-ωPBE-D3(BJ)": -392.1, "CCSD(T)": -405.2, "ωB97M-V in C-PCM": -396.7}], "agreement": {"margin": 4.0, "all methods": {"on_each_member's_sign": {"agree": 4, "disagree": 0}, "on_each_pair's_order": {"agree": 6, "disagree": 0}}, "PBE0-D3(BJ) against ωB97M-V": {"on_each_member's_sign": {"agree": 4, "disagree": 0}, "on_each_pair's_order": {"agree": 6, "disagree": 0}, "mean_difference": 21.1, "mean_absolute_difference_as_percent_of_the_mean_size": 4.7, "mean_absolute_difference_in_changes_between_members_as_percent_of_their_mean_size": 4.8}, "r²SCAN-D4 against ωB97M-V": {"on_each_member's_sign": {"agree": 4, "disagree": 0}, "on_each_pair's_order": {"agree": 6, "disagree": 0}, "mean_difference": 9.12, "mean_absolute_difference_as_percent_of_the_mean_size": 2.0, "mean_absolute_difference_in_changes_between_members_as_percent_of_their_mean_size": 6.0}, "LC-ωPBE-D3(BJ) against ωB97M-V": {"on_each_member's_sign": {"agree": 4, "disagree": 0}, "on_each_pair's_order": {"agree": 6, "disagree": 0}, "mean_difference": 6.6, "mean_absolute_difference_as_percent_of_the_mean_size": 1.5, "mean_absolute_difference_in_changes_between_members_as_percent_of_their_mean_size": 1.2}, "CCSD(T) against ωB97M-V": {"on_each_member's_sign": {"agree": 4, "disagree": 0}, "on_each_pair's_order": {"agree": 6, "disagree": 0}, "mean_difference": -7.35, "mean_absolute_difference_as_percent_of_the_mean_size": 1.6, "mean_absolute_difference_in_changes_between_members_as_percent_of_their_mean_size": 6.2}, "ωB97M-V in C-PCM against ωB97M-V": {"on_each_member's_sign": {"agree": 4, "disagree": 0}, "on_each_pair's_order": {"agree": 6, "disagree": 0}, "mean_difference": 1.7, "mean_absolute_difference_as_percent_of_the_mean_size": 0.4, "mean_absolute_difference_in_changes_between_members_as_percent_of_their_mean_size": 2.6}}}]}